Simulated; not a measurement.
{"material": "amorphous SiO₂/largely crystalline HfO₂ with an oxide layer of 75% Al and 25% Pb", "family": "dipole layers between amorphous silica and largely crystalline hafnia", "design": {"dopant": "Pb", "codopant": "Al", "share": 75}, "added_cations_1e14_per_cm2": {"Al": 5.44, "Pb": 1.81}, "method": "Learned potentials made this structure. NEP89 quenched the two films, and PET-MAD relaxed them, and then, with every mass set to 25 u, melted the middle of the stack at 5000 K, held it at 3200 K for 4.5 ps, cooled it to 1400 K in 9 ps and then to 100 K, and relaxed it. r²SCAN at 500 eV (PAW, Γ point, dipole correction) then relaxed it for up to 12 steps, towards 0.12 eV/Å. Atoms tagged 0 stayed where the potentials put them, and those tagged 2 moved as one body. The undoped stacks' and crystalline oxides' values were calculated beforehand in the DFT code, with the same PAW files. A threshold shift is the vacuum step of a blank, which is the same stack with a layer of HfO₂, less this stack's.", "check_against_measurements": "This method missed its check: for six elements, differences between mean shifts were 0.32 V off, where 0.25 was allowed and predicting no change gives 0.44. That supports a large change's direction, and not its size. The other quantities are unchecked. Measured with Al alone, in other stacks: +40 mV for each 10¹⁴/cm² (Suarez-Segovia et al., IEEE Electron Device Letters), and +0.12 V for 0.56 nm of its oxide (Zheng et al., IEEE Transactions on Electron Devices, 2022). No measured shift was compared for Pb.", "limits": "There is no silicon channel, gate metal or fixed charge, and the layer was put at the interface by hand. The potentials have no explicit long-range electrostatics. PET-MAD's energies favour large dipoles more than r²SCAN's do, so it probably exaggerates differences between layers. The slab's free faces can set its gap. The melt's height is fixed by an assumed volume for each oxide, which the added thickness mostly repeats.", "note": "This is one small glass. Its step scatters from glass to glass by 0.6 to 1.2 V, depending on the layer, so only the mean of many is a prediction. A state's shares are as the DFT code divides it among the atoms, and another division would give other shares.", "zero_of_the_shifts": "The blank only adds HfO₂ to HfO₂, which should shift nothing, yet its vacuum step lies 0.26 ± 0.05 V from that of the stack with no layer, for an unknown cause. So the zero of these shifts is unsure by about that much, and those from the blank were mostly more negative than the measured ones. This layer's mean shift is negative from the blank and positive from the stack with no layer, so the calculation doesn't show which way it moves a threshold.", "threshold_shift_of_all_cells_V": {"mean": -0.208, "standard_error": 0.081, "cells": 128, "mean_from_the_stack_with_no_layer": 0.057}, "r2SCAN": {"vacuum_step_hafnia_less_silica_eV": -1.694, "slab_gap_eV": 3.859, "highest_filled_state_shares": {"O": 0.93, "Si": 0.07, "Hf": 0.0, "Al": 0.0, "Pb": 0.0}, "lowest_empty_state_shares": {"O": 0.44, "Si": 0.03, "Hf": 0.26, "Al": 0.02, "Pb": 0.26}, "threshold_shift_V": -0.234, "largest_force_left_eV_per_angstrom": 0.091, "dopants": {"Al": {"effective_coordination_number": 4.09, "oxygen_bond_angstrom": 1.803, "share_of_its_oxygens_on_Si": 0.33, "share_of_its_oxygens_on_Hf": 0.67}, "Pb": {"effective_coordination_number": 3.51, "oxygen_bond_angstrom": 2.398, "share_of_its_oxygens_on_Si": 0.56, "share_of_its_oxygens_on_Hf": 0.44}}, "Si_O_Si_bridges": 42, "oxygens_on_one_Si": 11, "O_O_bonds": 0}, "structure_from_the_learned_potentials": {"cell_angstrom": [10.5, 10.5, 29.0], "elements": "O O O O Si O O Si Si Si O O Si O O O O Si Si O O O O O Si Si O Si O O O O O Si Si Si O Si Si Si Si O O O O O O Si O O O O O O O O O O Si Si Si O O Si O O Si O O O Si O O O O O Hf O O Hf O O O O Hf O O O O O O O Hf O Hf O Hf O O Hf O O Hf Hf Hf Hf O Hf Hf O O Hf O O Hf O O O O O O Hf Hf O Hf O O O O O Hf Hf Hf O O Hf O Hf O O Hf O O O Al Pb O O O Al Al O O Al O O Al Pb O O O O Al", "tags": "1011010000011000100100010110010101111111100011011001010111101110100100012111122221221221111122111222111211122112121221212111211212122222122112221111111111111111111", "positions_angstrom": [[2.13, 5.386, 10.647], [8.428, 9.501, 7.564], [1.496, 2.627, 9.487], [1.033, 5.181, 13.161], [6.46, 1.243, 6.087], [9.491, 8.896, 11.569], [7.334, 5.438, 5.804], [0.918, 10.482, 6.601], [5.293, 10.36, 8.332], [8.407, 6.592, 6.262], [3.147, 2.494, 6.17], [8.743, 6.921, 13.173], [8.009, 9.325, 11.08], [2.041, 4.934, 6.14], [6.105, 4.55, 8.054], [6.341, 0.931, 7.68], [5.164, 0.018, 9.931], [0.314, 2.493, 8.414], [7.405, 8.448, 8.259], [3.024, 1.098, 11.004], [0.814, 1.424, 7.324], [8.409, 8.034, 5.432], [5.873, 8.886, 7.87], [5.013, 5.175, 10.337], [0.693, 5.272, 7.008], [4.631, 1.347, 10.69], [6.23, 4.03, 12.42], [3.574, 0.929, 6.215], [9.287, 2.164, 8.807], [4.916, 2.644, 9.764], [3.861, 0.274, 7.691], [3.595, 0.472, 16.166], [2.281, 0.068, 5.703], [2.076, 8.273, 8.126], [3.18, 9.419, 16.201], [2.154, 4.733, 12.144], [5.807, 6.576, 12.55], [1.227, 6.502, 9.921], [9.065, 1.63, 10.411], [10.013, 7.529, 12.233], [1.004, 7.934, 14.859], [7.872, 6.982, 7.755], [10.147, 10.115, 5.653], [5.003, 0.852, 5.417], [7.044, 9.138, 12.348], [3.209, 7.889, 7.196], [0.218, 3.897, 7.673], [6.869, 2.533, 12.426], [1.903, 9.244, 15.219], [9.927, 5.966, 6.237], [1.153, 6.205, 8.236], [5.583, 1.564, 11.998], [7.592, 0.254, 5.427], [10.039, 7.862, 15.65], [3.555, 4.084, 8.181], [8.144, 2.596, 11.368], [3.74, 4.869, 12.637], [10.434, 6.637, 10.908], [1.628, 1.966, 10.94], [6.264, 4.364, 6.422], [5.228, 5.224, 11.95], [8.202, 0.285, 10.418], [1.934, 7.956, 9.726], [4.898, 4.13, 9.094], [0.077, 1.393, 11.12], [6.743, 2.852, 5.972], [3.355, 4.049, 6.555], [1.925, 3.11, 12.026], [0.94, 9.397, 7.805], [4.732, 4.597, 5.867], [8.635, 9.6, 5.954], [7.519, 8.387, 9.862], [4.569, 9.577, 21.767], [6.293, 0.113, 15.856], [0.089, 9.636, 17.978], [6.055, 1.122, 19.228], [9.727, 4.638, 17.58], [7.338, 0.831, 23.527], [2.04, 9.576, 21.561], [0.798, 2.578, 23.15], [7.338, 7.834, 23.539], [2.99, 6.114, 17.942], [7.338, 4.326, 23.533], [4.894, 4.332, 23.576], [5.054, 1.058, 17.448], [4.894, 7.826, 23.578], [4.573, 2.58, 21.762], [7.809, 8.907, 17.583], [6.007, 4.115, 19.26], [8.401, 4.469, 20.011], [5.544, 6.162, 17.918], [0.5, 6.339, 17.695], [6.043, 2.578, 23.156], [9.816, 9.577, 21.77], [4.358, 4.473, 18.134], [8.405, 6.158, 17.956], [7.402, 2.657, 19.482], [4.896, 0.83, 23.578], [7.289, 6.086, 21.578], [6.041, 9.577, 23.159], [2.734, 9.087, 17.771], [3.139, 7.8, 19.95], [9.8, 0.993, 17.928], [0.793, 6.078, 23.152], [1.952, 2.377, 19.451], [1.648, 9.641, 19.483], [0.607, 0.903, 19.776], [3.455, 7.828, 22.047], [6.037, 6.079, 23.159], [0.733, 4.241, 19.185], [8.47, 0.709, 19.685], [8.702, 7.83, 22.061], [3.241, 4.369, 19.855], [7.288, 9.579, 21.574], [7.052, 6.056, 19.446], [4.572, 6.08, 21.759], [10.15, 4.332, 23.58], [8.84, 2.879, 18.076], [2.091, 7.831, 23.525], [7.32, 2.128, 13.903], [9.818, 6.082, 21.766], [1.636, 6.059, 19.51], [7.006, 9.56, 19.418], [3.132, 0.716, 19.886], [3.458, 4.329, 22.044], [8.438, 7.916, 19.889], [3.394, 4.33, 16.227], [2.045, 2.58, 21.561], [5.901, 7.813, 19.783], [2.091, 4.325, 23.518], [4.386, 7.803, 18.363], [3.46, 0.828, 22.044], [8.706, 4.33, 22.059], [10.151, 0.83, 23.579], [9.82, 2.582, 21.766], [0.796, 9.576, 23.151], [0.579, 7.825, 19.713], [8.708, 0.829, 22.056], [2.091, 0.826, 23.515], [2.061, 2.431, 14.781], [9.639, 7.882, 18.16], [2.042, 6.084, 21.566], [10.149, 7.826, 23.583], [7.293, 2.584, 21.572], [2.142, 2.819, 16.478], [10.474, 3.481, 14.196], [7.168, 7.736, 15.036], [8.879, 1.097, 16.196], [9.078, 5.158, 15.635], [6.974, 7.649, 13.224], [8.759, 6.775, 15.059], [1.964, 6.728, 15.24], [5.445, 9.544, 18.04], [6.416, 8.923, 16.287], [0.895, 4.183, 16.382], [0.684, 7.936, 13.259], [2.018, 5.593, 16.471], [4.122, 2.93, 14.331], [1.068, 1.907, 17.557], [6.155, 2.507, 16.646], [3.496, 2.531, 17.898], [4.512, 8.399, 16.109], [7.314, 1.528, 15.563]]}, "structure_after_r2SCAN": {"cell_angstrom": [10.5, 10.5, 29.0], "elements": "O O O O Si O O Si Si Si O O Si O O O O Si Si O O O O O Si Si O Si O O O O O Si Si Si O Si Si Si Si O O O O O O Si O O O O O O O O O O Si Si Si O O Si O O Si O O O Si O O O O O Hf O O Hf O O O O Hf O O O O O O O Hf O Hf O Hf O O Hf O O Hf Hf Hf Hf O Hf Hf O O Hf O O Hf O O O O O O Hf Hf O Hf O O O O O Hf Hf Hf O O Hf O Hf O O Hf O O O Al Pb O O O Al Al O O Al O O Al Pb O O O O Al", "tags": "1011010000011000100100010110010101111111100011011001010111101110100100012111122221221221111122111222111211122112121221212111211212122222122112221111111111111111111", "positions_angstrom": [[2.133, 5.422, 10.616], [8.428, 9.501, 7.564], [1.519, 2.612, 9.463], [0.965, 5.126, 13.061], [6.46, 1.243, 6.087], [9.526, 8.929, 11.471], [7.334, 5.438, 5.804], [0.918, 10.482, 6.601], [5.293, 10.36, 8.332], [8.407, 6.592, 6.262], [3.147, 2.494, 6.17], [8.764, 6.907, 13.009], [8.03, 9.37, 11.048], [2.041, 4.934, 6.14], [6.105, 4.55, 8.054], [6.341, 0.931, 7.68], [5.175, -0.002, 9.925], [0.314, 2.493, 8.414], [7.405, 8.448, 8.259], [3.063, 1.086, 11.009], [0.814, 1.424, 7.324], [8.409, 8.034, 5.432], [5.873, 8.886, 7.87], [4.969, 5.198, 10.307], [0.693, 5.272, 7.008], [4.668, 1.339, 10.665], [6.185, 4.058, 12.346], [3.574, 0.929, 6.215], [9.287, 2.164, 8.807], [4.929, 2.643, 9.752], [3.861, 0.274, 7.691], [3.727, 0.45, 15.854], [2.281, 0.068, 5.703], [2.112, 8.319, 8.139], [3.319, 9.389, 15.834], [2.167, 4.772, 12.106], [5.814, 6.62, 12.464], [1.236, 6.516, 9.871], [9.084, 1.671, 10.414], [10.011, 7.52, 12.07], [1.118, 7.893, 14.593], [7.872, 6.982, 7.755], [10.147, 10.115, 5.653], [5.003, 0.852, 5.417], [7.085, 9.182, 12.325], [3.241, 7.923, 7.217], [0.218, 3.897, 7.673], [6.884, 2.6, 12.375], [2.012, 9.227, 14.886], [9.927, 5.966, 6.237], [1.153, 6.205, 8.236], [5.669, 1.547, 11.938], [7.592, 0.254, 5.427], [10.164, 7.783, 15.41], [3.555, 4.084, 8.181], [8.177, 2.666, 11.347], [3.724, 4.959, 12.623], [10.372, 6.622, 10.747], [1.671, 1.973, 10.92], [6.264, 4.364, 6.422], [5.193, 5.27, 11.917], [8.208, 0.339, 10.416], [1.946, 7.974, 9.726], [4.898, 4.13, 9.094], [0.099, 1.456, 11.132], [6.743, 2.852, 5.972], [3.355, 4.049, 6.555], [2.076, 3.138, 11.945], [0.94, 9.397, 7.805], [4.732, 4.597, 5.867], [8.635, 9.6, 5.954], [7.522, 8.412, 9.857], [4.768, 9.519, 21.363], [6.361, 0.188, 15.665], [0.298, 9.58, 17.604], [6.18, 0.97, 19.048], [9.829, 4.595, 17.376], [7.537, 0.773, 23.123], [2.239, 9.517, 21.157], [0.997, 2.52, 22.745], [7.536, 7.775, 23.135], [3.154, 6.018, 17.53], [7.536, 4.268, 23.129], [5.093, 4.273, 23.172], [5.085, 0.972, 17.322], [5.093, 7.767, 23.174], [4.772, 2.522, 21.358], [8.003, 8.976, 17.264], [6.127, 4.124, 19.008], [8.605, 4.428, 19.526], [5.708, 6.073, 17.502], [0.644, 6.269, 17.392], [6.242, 2.52, 22.752], [10.015, 9.519, 21.366], [4.528, 4.39, 17.744], [8.531, 6.185, 17.556], [7.467, 2.598, 19.005], [5.094, 0.772, 23.174], [7.488, 6.028, 21.174], [6.24, 9.519, 22.755], [2.898, 9.009, 17.394], [3.325, 7.706, 19.545], [9.926, 0.896, 17.59], [0.991, 6.02, 22.748], [2.069, 2.329, 19.091], [1.825, 9.585, 19.101], [0.786, 0.82, 19.467], [3.653, 7.77, 21.643], [6.236, 6.021, 22.755], [0.907, 4.175, 18.874], [8.634, 0.661, 19.297], [8.9, 7.771, 21.656], [3.423, 4.342, 19.468], [7.486, 9.521, 21.17], [7.193, 6.006, 19.058], [4.77, 6.022, 21.355], [10.349, 4.274, 23.176], [9.002, 2.789, 17.702], [2.29, 7.773, 23.121], [7.32, 2.264, 13.87], [10.016, 6.023, 21.362], [1.834, 6.016, 19.134], [7.159, 9.504, 19.086], [3.346, 0.639, 19.419], [3.656, 4.271, 21.64], [8.611, 7.868, 19.524], [3.451, 4.184, 15.851], [2.243, 2.522, 21.157], [6.056, 7.73, 19.382], [2.29, 4.267, 23.114], [4.545, 7.701, 17.947], [3.658, 0.77, 21.64], [8.904, 4.272, 21.655], [10.35, 0.771, 23.174], [10.019, 2.524, 21.362], [0.995, 9.517, 22.747], [0.762, 7.783, 19.363], [8.907, 0.771, 21.652], [2.29, 0.768, 23.111], [1.954, 2.224, 14.524], [9.823, 7.853, 17.822], [2.24, 6.026, 21.161], [10.347, 7.768, 23.179], [7.492, 2.526, 21.168], [2.177, 2.763, 16.154], [10.35, 3.401, 14.004], [7.281, 7.714, 14.896], [9.013, 1.02, 15.862], [9.146, 5.058, 15.372], [7.012, 7.652, 13.114], [8.834, 6.703, 14.888], [2.113, 6.716, 14.965], [5.583, 9.464, 17.708], [6.56, 8.982, 16.029], [0.957, 4.12, 16.105], [0.76, 7.877, 13.011], [2.123, 5.488, 16.106], [3.974, 2.56, 13.954], [1.183, 1.829, 17.257], [6.389, 2.461, 16.805], [3.602, 2.484, 17.58], [4.659, 8.402, 15.721], [7.418, 1.564, 15.467]]}, "run_times": ["melt and quench of 2 cells with the learned potential PET-MAD, 64 runs (163 atoms): 2,264 to 5,360 s each on 4 vCPUs (AMD EPYC, Intel Xeon).", "r²SCAN relaxation, 128 runs (163 atoms): 98 to 851 s each on 16 vCPUs (AMD EPYC, Intel Xeon).", "HSE06 single point, 4 runs (163 atoms): 408 to 839 s each on 16 vCPUs (AMD EPYC, Intel Xeon)."]}